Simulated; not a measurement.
{"formula": "Zn3Fe2(SeO3)6", "space_group": "P2_1/c", "property": "magnetocrystalline anisotropy and orbital moments", "method": {"name": "r²SCAN with spin–orbit coupling, in the projected form, by second variation, without the spins' canting", "program": "dft", "known_error": "On insulators with first-row d³ or high-spin d⁵ ions in our tests, it missed the measured anisotropy by up to 0.35 meV per magnetic atom. On eight of those in the DFT code, second variation missed by up to 0.13 meV, which was half of that crystal's measured value, and gave the wrong sign for one with a tiny anisotropy. r²SCAN has no unique form for spins that can tilt. On 60 random magnets with small cells, in the DFT code but with older PAW data and coarser k-meshes, the spin–orbit part in its multicollinear form, which we trust less, differed from the projected form's by a median of 21%, and had the other sign for 6."}, "notes": ["These values belong to the calculated collinear order, which may well not be the real one, and another order would have others.", "The anisotropy is for 0 K, and includes the dipolar energy. We haven't tested the orbital moments against measurements.", "An element's sites are numbered as they come in the structure.", "The remaining notes are on the crystal's structure and ground state.", "In our tests on oxides, the gap in r²SCAN with a U missed measured ones by 0.5 eV on average, and was about as often too wide as too narrow.", "r²SCAN+U can choose the wrong magnetic order, or give one to a crystal that really has none."], "caution": "Some of these results are doubtful; see the notes after them.", "values": {"anisotropy_constant_MJ_per_m3": 0.082, "anisotropy_energy_meV_per_magnetic_atom": 0.1, "easy_axis": "[−0.32 0 1]", "hard_axis": "b", "direction_is_clear_of_the_known_error": false, "orbital_moments_μB": {"spins along [−0.32 0 1]": {"Fe": 0.016, "O9": 0.002}, "spins along [1 0 0.97]": {"Fe": 0.016, "O9": 0.0}}}, "structure": {"cell": {"a": 12.532, "b": 8.355, "c": 7.694, "beta": 96.36}, "sites": [["Zn", "2a", 0, 0, 0], ["Zn", "4e", 0.1216, 0.1011, 0.3826], ["Fe", "4e", 0.3282, 0.504, 0.1387], ["Se", "4e", 0.1048, 0.6805, 0.1827], ["Se", "4e", 0.2784, 0.0985, 0.0569], ["Se", "4e", 0.4543, 0.6986, 0.8631], ["O", "4e", 0.0007, 0.7396, 0.5449], ["O", "4e", 0.0257, 0.5274, 0.2409], ["O", "4e", 0.1634, 0.0422, 0.1414], ["O", "4e", 0.1759, 0.5885, 0.0318], ["O", "4e", 0.2516, 0.0191, 0.8556], ["O", "4e", 0.2509, 0.2006, 0.5138], ["O", "4e", 0.3669, 0.7308, 0.1951], ["O", "4e", 0.3864, 0.5307, 0.9131], ["O", "4e", 0.4507, 0.1135, 0.7532]], "relaxed_in": "r²SCAN+U (U = 2.5 eV on Fe)", "starting_structure": "a measured one from the Crystallography Open Database"}, "ground_state": {"method": "r²SCAN+U", "program": "dft", "energy_above_hull_meV_per_atom": 0, "magnetic_order": "antiferromagnetic"}, "notes_on_the_results": {"notes": ["In the calculated order, spins are parallel out to 5.01 Å, and opposed in all of the Fe–Fe pairs at 5.63 Å and in all at 5.73 Å. The real crystal's pattern can be another.", "Spin–orbit coupling is added to the collinear state by second variation. In r²SCAN the spin moments within atomic spheres are Fe ±3.89, O4 ±0.06, O5 ±0.07, O6 ±0.05, O7 ±0.09, O8 ±0.11, O9 ±0.13 μB. This calculation leaves out the U, so its moments and gap differ from the ground state's. Without spin–orbit coupling, and on a rough k-mesh, the gap is about 2.0 eV.", "The easiest direction comes out as [−0.32 0 1]. Spins along [1 0 0.97] cost 0.102 meV per magnetic atom more, and along b, the hardest, 0.120. The barrier between the first two is K = 0.082 MJ/m³. In our tests on insulators semilocal functionals have missed by as much as this K, so which direction is easiest is in some doubt.", "In meV per magnetic atom, the energy along [1 0 0.97] less that along [−0.32 0 1] is made of +0.100 from spin–orbit coupling in second variation and +0.002 from the dipolar fields between the atoms (without a sample's shape). Half the change in each element's spin–orbit energy is Zn −0.004, Fe +0.073, Se +0.032, O −0.001. That splits what two elements cause together equally between them, and would add up to the first part if second order were exact.", "Orbital moments are means over a site's atoms, projected on orthogonalised (Löwdin) atomic orbitals, in second variation, and positive where parallel to the atom's spin.", "The dipolar part is summed over the spin density of the run without spin–orbit coupling. It leaves out each atom's field on itself, taking an atom to be all the points that lie nearest to it. With touching spheres as the atoms, it would be −0.001 meV per magnetic atom, in place of +0.002.", "In its projected form, r²SCAN sees the spin density only along the direction that is being tested, so a tilt of the spins away from that direction has no exchange field. Symmetry lets the spins cant when they lie along some of these directions. The projected form leaves out the energy of that canting, which can exceed the whole anisotropy, and reverse its sign. Second variation in the multicollinear form, which includes canting but can also give an ion a false anisotropy, above all one of spin ½, would make the whole energy along [1 0 0.97] less that along [−0.32 0 1] +0.184 meV per magnetic atom, in place of +0.102.", "The finest k-mesh has 96 points, with a smearing of 0.05 eV. The directions are compared by their free energies at that smearing. The PAW data and the cutoff, of 594 eV, are the defaults of the DFT code."]}, "run_times": {"this_property": ["r²SCAN single point (58 atoms, 12 k-points, spin-polarised): 16 s on 16 vCPUs (Intel Xeon).", "NumPy and SciPy, dipolar sum over the spin density: 38 s on 16 vCPUs (Intel Xeon).", "r²SCAN single point with force-theorem magnetic anisotropy, continued from the converged state, 3 runs (58 atoms, 12 k-points, spin-polarised): from 70 s to 5.0 min (96-point k-mesh for the non-self-consistent bands) on 16 vCPUs (Intel Xeon), summing to 10 min.", "Together these used 2.9 vCPU-hours."]}}